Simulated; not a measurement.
{"material": "amorphous Sc₀.₆Ge₀.₄O₁.₇ on 4H-SiC", "family": "amorphous insulators on GaN and silicon carbide", "design": {"channel": "4H-SiC", "host": "Sc", "guest": "Ge", "share": 0.4, "nitrogen": 0}, "what": "one periodic stack of amorphous Sc₀.₆Ge₀.₄O₁.₇ and 4H-SiC(0001), with two interfaces", "formula": "Sc24C120Ge16H24O80Si120", "method": "Quenched from the melt with the learned potential PET-MAD, and partly relaxed in r²SCAN with the channel's inner planes held. The barriers use this stack's line-up, HSE06 edges for the channel, and dielectric-dependent PBE0 edges for the vibrating glass. The channel is two mirrored halves, whose backs are capped with hydrogen and face each other across a gap.", "check_against_measurements": {"summary": "Barriers for holes were compared with 18 photoemission values from three groups, mostly of simple oxides on GaN. A change of insulator within one group's values was 0.63 eV off, against 1.03 eV for predicting no change, but among the metal oxides alone it was hardly better than predicting no change. Barriers for electrons failed the same check (1.6 eV off, no better than no change), and oxynitrides, the interface's own dipole and the other properties are unchecked.", "properties": {"barrier for holes": {"bar": "missed, with an error in a change of 0.63 eV, where 0.5 was allowed and predicting no change gives 1.03", "least_change_taken_as_resolved": "0.65 eV"}}, "failed": {"barrier for electrons": "an error in a change of 1.63 eV, against a bar of 0.50 and 1.60 for predicting no change"}}, "known_limit": "Against 12 measured cases on GaN and SiC, ten of this method's conduction edges were within about 0.8 eV, as often high as low. MgO's was about 3 eV too low, and that of an oxide of Al and Ti 1.5 eV too high. So a change in the barrier for electrons between insulators was no better than predicting none.", "caveats": ["By our own rule, a cell is partly crystallised if its cations' strongest Bragg peak is over half a perfect crystal's. Glassy ones have 0.15 to 0.4 of it, and some lie between.", "The hybrid's gaps of these glasses can miss those of real films by about 2 eV either way. Silica's is 9.9 eV against a measured 8.9 (Afanas'ev and Stesmans, 2000), and MgO's barriers on GaN are 2.3 eV for holes and 0.1 for electrons, against a measured 1.2 and 2.8 (Supardan and colleagues, 2019)."], "quench_ps": 13.8, "partly_crystallised": false, "strongest_bragg_peak_of_the_cations": 0.266, "barriers_ev": {"electrons": 1.368, "holes": 1.543}, "r2scan_gap_at_one_k_point_ev": 0.053, "largest_force_left_ev_angstrom": 0.101, "structure_from_learned_potential": {"lattice_angstrom": [[9.228, 5.328, 0.0], [-9.228, 5.328, 0.0], [0.0, 0.0, 45.489]], "sites_fractional": [["Si", 0.0018, 0.506, 0.6014], ["Si", 0.1692, 0.836, 0.6019], ["Si", 1.0, 0.0057, 0.6044], ["Si", 0.1698, 0.3404, 0.6039], ["Si", 0.338, 0.6665, 0.6048], ["Si", 0.335, 0.1684, 0.603], ["Si", 0.5091, 0.506, 0.6028], ["Si", 0.6734, 0.8407, 0.6036], ["Si", 0.5023, 0.0005, 0.6021], ["Si", 0.6693, 0.3288, 0.6039], ["Si", 0.8374, 0.6687, 0.6], ["Si", 0.8385, 0.1707, 0.6016], ["C", 0.1713, 0.6696, 0.589], ["C", 0.3355, 0.0018, 0.5887], ["C", 0.1679, 0.1706, 0.5901], ["C", 0.3385, 0.5016, 0.5891], ["C", 0.503, 0.8339, 0.5897], ["C", 0.5048, 0.3351, 0.5899], ["C", 0.6718, 0.673, 0.5885], ["C", 0.8365, 0.0042, 0.5883], ["C", 0.6695, 0.1666, 0.5883], ["C", 0.8325, 0.4984, 0.5882], ["C", 0.0035, 0.8394, 0.5887], ["C", 0.0034, 0.339, 0.5888], ["Si", 0.168, 0.6671, 0.5474], ["Si", 0.3334, 0.0001, 0.5472], ["Si", 0.1667, 0.1674, 0.5479], ["Si", 0.3341, 0.5001, 0.5477], ["Si", 0.5004, 0.8329, 0.5478], ["Si", 0.5008, 0.3336, 0.5478], ["Si", 0.6671, 0.668, 0.5471], ["Si", 0.8337, 0.0003, 0.5471], ["Si", 0.6671, 0.1666, 0.5471], ["Si", 0.8325, 0.4988, 0.5469], ["Si", 0.0008, 0.8352, 0.5472], ["Si", 0.0008, 0.3345, 0.5472], ["C", 0.1667, 0.5, 0.5334], ["C", 0.3333, 0.8333, 0.5334], ["C", 0.1667, 1.0, 0.5334], ["C", 0.3333, 0.3333, 0.5334], ["C", 0.5, 0.6667, 0.5334], ["C", 0.5, 0.1667, 0.5334], ["C", 0.6667, 0.5, 0.5334], ["C", 0.8333, 0.8333, 0.5334], ["C", 0.6667, 1.0, 0.5334], ["C", 0.8333, 0.3333, 0.5334], ["C", 0.0, 0.6667, 0.5334], ["C", 0.0, 0.1667, 0.5334], ["Si", 0.1667, 0.5, 0.4917], ["Si", 0.3333, 0.8333, 0.4917], ["Si", 0.1667, 1.0, 0.4917], ["Si", 0.3333, 0.3333, 0.4917], ["Si", 0.5, 0.6667, 0.4917], ["Si", 0.5, 0.1667, 0.4917], ["Si", 0.6667, 0.5, 0.4917], ["Si", 0.8333, 0.8333, 0.4917], ["Si", 0.6667, 1.0, 0.4917], ["Si", 0.8333, 0.3333, 0.4917], ["Si", 0.0, 0.6667, 0.4917], ["Si", 0.0, 0.1667, 0.4917], ["C", 0.1667, 0.6667, 0.4779], ["C", 0.3333, 0.0, 0.4779], ["C", 0.1667, 0.1667, 0.4779], ["C", 0.3333, 0.5, 0.4779], ["C", 0.5, 0.8333, 0.4779], ["C", 0.5, 0.3333, 0.4779], ["C", 0.6667, 0.6667, 0.4779], ["C", 0.8333, 0.0, 0.4779], ["C", 0.6667, 0.1667, 0.4779], ["C", 0.8333, 0.5, 0.4779], ["C", 0.0, 0.8333, 0.4779], ["C", 0.0, 0.3333, 0.4779], ["Si", 0.1667, 0.6667, 0.4364], ["Si", 0.3333, 0.0, 0.4364], ["Si", 0.1667, 0.1667, 0.4364], ["Si", 0.3333, 0.5, 0.4364], ["Si", 0.5, 0.8333, 0.4364], ["Si", 0.5, 0.3333, 0.4364], ["Si", 0.6667, 0.6667, 0.4364], ["Si", 0.8333, 0.0, 0.4364], ["Si", 0.6667, 0.1667, 0.4364], ["Si", 0.8333, 0.5, 0.4364], ["Si", 0.0, 0.8333, 0.4364], ["Si", 0.0, 0.3333, 0.4364], ["C", 1.0, 0.5, 0.4227], ["C", 0.1667, 0.8333, 0.4227], ["C", 0.0, 0.0, 0.4227], ["C", 0.1667, 0.3333, 0.4227], ["C", 0.3333, 0.6667, 0.4227], ["C", 0.3333, 0.1667, 0.4227], ["C", 0.5, 0.5, 0.4227], ["C", 0.6667, 0.8333, 0.4227], ["C", 0.5, 1.0, 0.4227], ["C", 0.6667, 0.3333, 0.4227], ["C", 0.8333, 0.6667, 0.4227], ["C", 0.8333, 0.1667, 0.4227], ["Si", 1.0, 0.5, 0.381], ["Si", 0.1667, 0.8333, 0.381], ["Si", 0.0, 0.0, 0.381], ["Si", 0.1667, 0.3333, 0.381], ["Si", 0.3333, 0.6667, 0.381], ["Si", 0.3333, 0.1667, 0.381], ["Si", 0.5, 0.5, 0.381], ["Si", 0.6667, 0.8333, 0.381], ["Si", 0.5, 1.0, 0.381], ["Si", 0.6667, 0.3333, 0.381], ["Si", 0.8333, 0.6667, 0.381], ["Si", 0.8333, 0.1667, 0.381], ["C", 0.1667, 0.6667, 0.3672], ["C", 0.3333, 0.0, 0.3672], ["C", 0.1667, 0.1667, 0.3672], ["C", 0.3333, 0.5, 0.3672], ["C", 0.5, 0.8333, 0.3672], ["C", 0.5, 0.3333, 0.3672], ["C", 0.6667, 0.6667, 0.3672], ["C", 0.8333, 0.0, 0.3672], ["C", 0.6667, 0.1667, 0.3672], ["C", 0.8333, 0.5, 0.3672], ["C", 0.0, 0.8333, 0.3672], ["C", 0.0, 0.3333, 0.3672], ["H", 0.1667, 0.6667, 0.3436], ["H", 0.3333, 0.0, 0.3436], ["H", 0.1667, 0.1667, 0.3436], ["H", 0.3333, 0.5, 0.3436], ["H", 0.5, 0.8333, 0.3436], ["H", 0.5, 0.3333, 0.3436], ["H", 0.6667, 0.6667, 0.3436], ["H", 0.8333, 0.0, 0.3436], ["H", 0.6667, 0.1667, 0.3436], ["H", 0.8333, 0.5, 0.3436], ["H", 0.0, 0.8333, 0.3436], ["H", 0.0, 0.3333, 0.3436], ["Si", 0.9985, 0.4998, 0.9988], ["Si", 0.1638, 0.8359, 0.9988], ["Si", 0.0039, 0.006, 0.0007], ["Si", 0.1676, 0.3392, 0.9999], ["Si", 0.3357, 0.6691, 0.9986], ["Si", 0.337, 0.1678, 0.9992], ["Si", 0.5052, 0.5028, 0.9977], ["Si", 0.6658, 0.8344, 0.0012], ["Si", 0.4979, 0.9981, 0.9992], ["Si", 0.6709, 0.3376, 0.9986], ["Si", 0.8339, 0.6709, 0.0012], ["Si", 0.8347, 0.1672, 0.9991], ["C", 0.1675, 0.6688, 0.0125], ["C", 0.333, 0.0004, 0.0136], ["C", 0.1717, 0.1727, 0.0139], ["C", 0.3371, 0.5037, 0.013], ["C", 0.4985, 0.8344, 0.0145], ["C", 0.5022, 0.3348, 0.013], ["C", 0.6661, 0.6679, 0.0147], ["C", 0.8345, 0.0015, 0.0142], ["C", 0.6657, 0.167, 0.0129], ["C", 0.8344, 0.5029, 0.0143], ["C", 0.0011, 0.8372, 0.0146], ["C", 0.0003, 0.3345, 0.0143], ["Si", 0.1669, 0.667, 0.0543], ["Si", 0.3334, 0.0, 0.0549], ["Si", 0.1679, 0.1681, 0.055], ["Si", 0.3344, 0.5009, 0.0546], ["Si", 0.4992, 0.8333, 0.0553], ["Si", 0.5005, 0.3337, 0.0545], ["Si", 0.6661, 0.6664, 0.0553], ["Si", 0.8336, 0.0004, 0.0552], ["Si", 0.6663, 0.1668, 0.0545], ["Si", 0.8335, 0.5001, 0.0551], ["Si", 0.0003, 0.8339, 0.0554], ["Si", 0.9999, 0.3335, 0.055], ["C", 0.1667, 0.5, 0.0691], ["C", 0.3333, 0.8333, 0.0691], ["C", 0.1667, 1.0, 0.0691], ["C", 0.3333, 0.3333, 0.0691], ["C", 0.5, 0.6667, 0.0691], ["C", 0.5, 0.1667, 0.0691], ["C", 0.6667, 0.5, 0.0691], ["C", 0.8333, 0.8333, 0.0691], ["C", 0.6667, 1.0, 0.0691], ["C", 0.8333, 0.3333, 0.0691], ["C", 0.0, 0.6667, 0.0691], ["C", 0.0, 0.1667, 0.0691], ["Si", 0.1667, 0.5, 0.1107], ["Si", 0.3333, 0.8333, 0.1107], ["Si", 0.1667, 1.0, 0.1107], ["Si", 0.3333, 0.3333, 0.1107], ["Si", 0.5, 0.6667, 0.1107], ["Si", 0.5, 0.1667, 0.1107], ["Si", 0.6667, 0.5, 0.1107], ["Si", 0.8333, 0.8333, 0.1107], ["Si", 0.6667, 1.0, 0.1107], ["Si", 0.8333, 0.3333, 0.1107], ["Si", 0.0, 0.6667, 0.1107], ["Si", 0.0, 0.1667, 0.1107], ["C", 0.1667, 0.6667, 0.1246], ["C", 0.3333, 0.0, 0.1246], ["C", 0.1667, 0.1667, 0.1246], ["C", 0.3333, 0.5, 0.1246], ["C", 0.5, 0.8333, 0.1246], ["C", 0.5, 0.3333, 0.1246], ["C", 0.6667, 0.6667, 0.1246], ["C", 0.8333, 0.0, 0.1246], ["C", 0.6667, 0.1667, 0.1246], ["C", 0.8333, 0.5, 0.1246], ["C", 0.0, 0.8333, 0.1246], ["C", 0.0, 0.3333, 0.1246], ["Si", 0.1667, 0.6667, 0.1661], ["Si", 0.3333, 0.0, 0.1661], ["Si", 0.1667, 0.1667, 0.1661], ["Si", 0.3333, 0.5, 0.1661], ["Si", 0.5, 0.8333, 0.1661], ["Si", 0.5, 0.3333, 0.1661], ["Si", 0.6667, 0.6667, 0.1661], ["Si", 0.8333, 0.0, 0.1661], ["Si", 0.6667, 0.1667, 0.1661], ["Si", 0.8333, 0.5, 0.1661], ["Si", 0.0, 0.8333, 0.1661], ["Si", 0.0, 0.3333, 0.1661], ["C", 1.0, 0.5, 0.1798], ["C", 0.1667, 0.8333, 0.1798], ["C", 0.0, 0.0, 0.1798], ["C", 0.1667, 0.3333, 0.1798], ["C", 0.3333, 0.6667, 0.1798], ["C", 0.3333, 0.1667, 0.1798], ["C", 0.5, 0.5, 0.1798], ["C", 0.6667, 0.8333, 0.1798], ["C", 0.5, 1.0, 0.1798], ["C", 0.6667, 0.3333, 0.1798], ["C", 0.8333, 0.6667, 0.1798], ["C", 0.8333, 0.1667, 0.1798], ["Si", 1.0, 0.5, 0.2214], ["Si", 0.1667, 0.8333, 0.2214], ["Si", 0.0, 0.0, 0.2214], ["Si", 0.1667, 0.3333, 0.2214], ["Si", 0.3333, 0.6667, 0.2214], ["Si", 0.3333, 0.1667, 0.2214], ["Si", 0.5, 0.5, 0.2214], ["Si", 0.6667, 0.8333, 0.2214], ["Si", 0.5, 1.0, 0.2214], ["Si", 0.6667, 0.3333, 0.2214], ["Si", 0.8333, 0.6667, 0.2214], ["Si", 0.8333, 0.1667, 0.2214], ["C", 0.1667, 0.6667, 0.2353], ["C", 0.3333, 0.0, 0.2353], ["C", 0.1667, 0.1667, 0.2353], ["C", 0.3333, 0.5, 0.2353], ["C", 0.5, 0.8333, 0.2353], ["C", 0.5, 0.3333, 0.2353], ["C", 0.6667, 0.6667, 0.2353], ["C", 0.8333, 0.0, 0.2353], ["C", 0.6667, 0.1667, 0.2353], ["C", 0.8333, 0.5, 0.2353], ["C", 0.0, 0.8333, 0.2353], ["C", 0.0, 0.3333, 0.2353], ["H", 0.1667, 0.6667, 0.2588], ["H", 0.3333, 0.0, 0.2588], ["H", 0.1667, 0.1667, 0.2588], ["H", 0.3333, 0.5, 0.2588], ["H", 0.5, 0.8333, 0.2588], ["H", 0.5, 0.3333, 0.2588], ["H", 0.6667, 0.6667, 0.2588], ["H", 0.8333, 0.0, 0.2588], ["H", 0.6667, 0.1667, 0.2588], ["H", 0.8333, 0.5, 0.2588], ["H", 0.0, 0.8333, 0.2588], ["H", 0.0, 0.3333, 0.2588], ["O", 0.2568, 0.2907, 0.7938], ["Sc", 0.8344, 0.1971, 0.7211], ["Sc", 0.604, 0.8613, 0.7124], ["Sc", 0.9935, 0.5937, 0.8951], ["Sc", 0.362, 0.5021, 0.6637], ["O", 0.5037, 0.0028, 0.6379], ["O", 0.0301, 0.0223, 0.8266], ["O", 0.7462, 0.1359, 0.9028], ["O", 0.8471, 0.5196, 0.8572], ["O", 0.1553, 0.7231, 0.7981], ["O", 0.166, 0.3594, 0.6397], ["Sc", 0.7131, 0.689, 0.6671], ["O", 0.1534, 0.9408, 0.7822], ["O", 0.9572, 0.1018, 0.8719], ["Sc", 0.5994, 0.0767, 0.8662], ["Ge", 0.2886, 0.707, 0.7773], ["Ge", 0.8117, 0.0164, 0.8964], ["O", 0.4946, 0.1658, 0.688], ["O", 0.1365, 0.6685, 0.8592], ["Sc", 0.0861, 0.0914, 0.7855], ["O", 0.627, 0.712, 0.7466], ["O", 0.1583, 0.025, 0.913], ["O", 0.9914, 0.4866, 0.9639], ["O", 0.3366, 0.1579, 0.9629], ["O", 0.6992, 0.0932, 0.8262], ["Ge", 0.3292, 0.1532, 0.6765], ["O", 0.9957, 0.5206, 0.6381], ["O", 0.3454, 0.6717, 0.9623], ["O", 0.4187, 0.8671, 0.8471], ["O", 0.6673, 0.5219, 0.6954], ["O", 0.511, 0.1671, 0.7918], ["Sc", 0.3267, 0.9815, 0.8069], ["O", 0.8784, 0.5804, 0.7943], ["Sc", 0.8366, 0.0118, 0.8314], ["O", 0.6823, 0.4786, 0.7461], ["O", 0.6986, 0.8566, 0.6398], ["O", 0.1878, 0.9976, 0.691], ["O", 0.3642, 0.6097, 0.7921], ["O", 0.1591, 0.8292, 0.6382], ["O", 0.5885, 0.2519, 0.8552], ["Ge", 0.5254, 0.8374, 0.9407], ["O", 0.6871, 0.3526, 0.9631], ["Sc", 0.0189, 0.3854, 0.6693], ["Ge", 0.6819, 0.7182, 0.784], ["Ge", 0.9566, 0.3009, 0.7808], ["O", 0.0298, 0.3188, 0.7456], ["O", 0.5269, 0.6442, 0.6944], ["O", 0.8338, 0.1686, 0.9641], ["O", 0.9195, 0.7243, 0.6851], ["Sc", 0.2292, 0.5078, 0.9283], ["O", 0.6521, 0.8336, 0.9662], ["O", 0.2324, 0.9585, 0.8486], ["Sc", 0.9707, 0.8489, 0.9356], ["Sc", 0.6679, 0.386, 0.7836], ["O", 0.8725, 0.8215, 0.7824], ["O", 0.8753, 0.6728, 0.9117], ["O", 0.7875, 0.2863, 0.7701], ["Ge", 0.2401, 0.6569, 0.708], ["O", 0.3367, 0.1622, 0.6383], ["O", 0.4229, 0.8884, 0.7811], ["O", 0.1919, 0.7796, 0.9084], ["O", 0.6531, 0.81, 0.8129], ["Ge", 0.0151, 0.6892, 0.6571], ["Sc", 0.0139, 0.918, 0.7135], ["Ge", 0.2754, 0.8502, 0.8723], ["Sc", 0.0035, 0.5611, 0.8266], ["O", 0.1717, 0.3476, 0.964], ["O", 0.9062, 0.1214, 0.7903], ["O", 0.2772, 0.3577, 0.913], ["O", 0.8505, 0.1776, 0.6381], ["O", 0.085, 0.627, 0.6879], ["O", 0.0423, 0.4152, 0.8095], ["O", 0.9867, 0.0143, 0.6405], ["Sc", 0.5014, 0.7365, 0.8517], ["O", 0.3422, 0.6542, 0.6401], ["O", 0.6789, 0.906, 0.8689], ["O", 0.8362, 0.9119, 0.9207], ["O", 0.5757, 0.5258, 0.7947], ["O", 0.4786, 0.9761, 0.9631], ["O", 0.8331, 0.6811, 0.9659], ["Sc", 0.6343, 0.0679, 0.7841], ["O", 0.0876, 0.0936, 0.7393], ["O", 0.3931, 0.4266, 0.7407], ["O", 0.6747, 0.3068, 0.6401], ["O", 0.2107, 0.4825, 0.6962], ["Ge", 0.001, 0.7557, 0.7776], ["O", 0.154, 0.847, 0.9634], ["Sc", 0.6923, 0.5233, 0.9366], ["O", 0.3883, 0.6024, 0.889], ["Ge", 0.3843, 0.4618, 0.8036], ["O", 0.8476, 0.6642, 0.6358], ["O", 0.9729, 0.189, 0.6888], ["O", 0.0379, 0.4429, 0.911], ["Ge", 0.6045, 0.1445, 0.6624], ["O", 0.8572, 0.3685, 0.6989], ["Ge", 0.8529, 0.0362, 0.6625], ["Sc", 0.1963, 0.2991, 0.7235], ["O", 0.3034, 0.2668, 0.8613], ["O", 0.6921, 0.0639, 0.6833], ["O", 0.5313, 0.5266, 0.6386], ["Ge", 0.5621, 0.5364, 0.7251], ["O", 0.3176, 0.305, 0.687], ["O", 0.4228, 0.9999, 0.8947], ["O", 0.687, 0.0174, 0.7429], ["O", 0.4233, 0.5217, 0.8404], ["Ge", 0.6796, 0.4082, 0.8748], ["Sc", 0.8498, 0.544, 0.7146], ["Sc", 0.1905, 0.1889, 0.9408], ["O", 0.4012, 0.8134, 0.7066], ["Ge", 0.3845, 0.4334, 0.8793], ["O", 0.5706, 0.4785, 0.8898], ["Sc", 0.8485, 0.3163, 0.936], ["Sc", 0.3119, 0.9725, 0.9329], ["O", 0.8113, 0.8987, 0.6917], ["Sc", 0.1398, 0.0778, 0.865], ["O", 0.0213, 0.0224, 0.9655], ["O", 0.1913, 0.6282, 0.7454], ["O", 0.5249, 0.5051, 0.9626], ["O", 0.9878, 0.7362, 0.7392], ["O", 0.7508, 0.3977, 0.9091]]}, "structure_after_r2scan": {"lattice_angstrom": [[9.228, 5.328, 0.0], [-9.228, 5.328, 0.0], [0.0, 0.0, 45.489]], "sites_fractional": [["Si", 0.9994, 0.5033, 0.6014], ["Si", 0.1665, 0.8329, 0.6021], ["Si", 0.9977, 0.0027, 0.6042], ["Si", 0.1668, 0.3371, 0.6036], ["Si", 0.3356, 0.6642, 0.6047], ["Si", 0.3324, 0.1654, 0.6028], ["Si", 0.5063, 0.5032, 0.6026], ["Si", 0.671, 0.8381, 0.6033], ["Si", 0.4996, 0.9981, 0.6019], ["Si", 0.6667, 0.326, 0.6038], ["Si", 0.8351, 0.666, 0.6], ["Si", 0.8356, 0.1676, 0.6015], ["C", 0.1688, 0.6669, 0.5889], ["C", 0.3325, 0.9989, 0.5886], ["C", 0.1657, 0.1677, 0.5899], ["C", 0.3358, 0.4988, 0.5889], ["C", 0.5004, 0.8314, 0.5895], ["C", 0.502, 0.3323, 0.5898], ["C", 0.6695, 0.6701, 0.5884], ["C", 0.8343, 0.0017, 0.5881], ["C", 0.667, 0.1638, 0.5881], ["C", 0.8301, 0.4957, 0.5881], ["C", 0.0012, 0.8365, 0.5886], ["C", 0.0003, 0.3361, 0.5887], ["Si", 0.1678, 0.6669, 0.5474], ["Si", 0.333, 0.9997, 0.5473], ["Si", 0.1665, 0.1671, 0.5479], ["Si", 0.3339, 0.4999, 0.5477], ["Si", 0.5002, 0.8327, 0.5478], ["Si", 0.5007, 0.3334, 0.5478], ["Si", 0.6671, 0.6678, 0.5471], ["Si", 0.8336, 0.0002, 0.5471], ["Si", 0.667, 0.1664, 0.5471], ["Si", 0.8323, 0.4985, 0.547], ["Si", 0.0007, 0.8351, 0.5473], ["Si", 0.0004, 0.3342, 0.5472], ["C", 0.1667, 0.5, 0.5334], ["C", 0.3333, 0.8333, 0.5334], ["C", 0.1667, 1.0, 0.5334], ["C", 0.3333, 0.3333, 0.5334], ["C", 0.5, 0.6667, 0.5334], ["C", 0.5, 0.1667, 0.5334], ["C", 0.6667, 0.5, 0.5334], ["C", 0.8333, 0.8333, 0.5334], ["C", 0.6667, 1.0, 0.5334], ["C", 0.8333, 0.3333, 0.5334], ["C", 0.0, 0.6667, 0.5334], ["C", 0.0, 0.1667, 0.5334], ["Si", 0.1667, 0.5, 0.4917], ["Si", 0.3333, 0.8333, 0.4917], ["Si", 0.1667, 1.0, 0.4917], ["Si", 0.3333, 0.3333, 0.4917], ["Si", 0.5, 0.6667, 0.4917], ["Si", 0.5, 0.1667, 0.4917], ["Si", 0.6667, 0.5, 0.4917], ["Si", 0.8333, 0.8333, 0.4917], ["Si", 0.6667, 1.0, 0.4917], ["Si", 0.8333, 0.3333, 0.4917], ["Si", 0.0, 0.6667, 0.4917], ["Si", 0.0, 0.1667, 0.4917], ["C", 0.1667, 0.6667, 0.4779], ["C", 0.3333, 0.0, 0.4779], ["C", 0.1667, 0.1667, 0.4779], ["C", 0.3333, 0.5, 0.4779], ["C", 0.5, 0.8333, 0.4779], ["C", 0.5, 0.3333, 0.4779], ["C", 0.6667, 0.6667, 0.4779], ["C", 0.8333, 0.0, 0.4779], ["C", 0.6667, 0.1667, 0.4779], ["C", 0.8333, 0.5, 0.4779], ["C", 0.0, 0.8333, 0.4779], ["C", 0.0, 0.3333, 0.4779], ["Si", 0.1667, 0.6667, 0.4364], ["Si", 0.3333, 0.0, 0.4364], ["Si", 0.1667, 0.1667, 0.4364], ["Si", 0.3333, 0.5, 0.4364], ["Si", 0.5, 0.8333, 0.4364], ["Si", 0.5, 0.3333, 0.4364], ["Si", 0.6667, 0.6667, 0.4364], ["Si", 0.8333, 0.0, 0.4364], ["Si", 0.6667, 0.1667, 0.4364], ["Si", 0.8333, 0.5, 0.4364], ["Si", 0.0, 0.8333, 0.4364], ["Si", 0.0, 0.3333, 0.4364], ["C", 1.0, 0.5, 0.4227], ["C", 0.1667, 0.8333, 0.4227], ["C", 0.0, 0.0, 0.4227], ["C", 0.1667, 0.3333, 0.4227], ["C", 0.3333, 0.6667, 0.4227], ["C", 0.3333, 0.1667, 0.4227], ["C", 0.5, 0.5, 0.4227], ["C", 0.6667, 0.8333, 0.4227], ["C", 0.5, 1.0, 0.4227], ["C", 0.6667, 0.3333, 0.4227], ["C", 0.8333, 0.6667, 0.4227], ["C", 0.8333, 0.1667, 0.4227], ["Si", 1.0, 0.5, 0.381], ["Si", 0.1667, 0.8333, 0.381], ["Si", 0.0, 0.0, 0.381], ["Si", 0.1667, 0.3333, 0.381], ["Si", 0.3333, 0.6667, 0.381], ["Si", 0.3333, 0.1667, 0.381], ["Si", 0.5, 0.5, 0.381], ["Si", 0.6667, 0.8333, 0.381], ["Si", 0.5, 1.0, 0.381], ["Si", 0.6667, 0.3333, 0.381], ["Si", 0.8333, 0.6667, 0.381], ["Si", 0.8333, 0.1667, 0.381], ["C", 0.1667, 0.6667, 0.3672], ["C", 0.3333, 0.0, 0.3672], ["C", 0.1667, 0.1667, 0.3672], ["C", 0.3333, 0.5, 0.3672], ["C", 0.5, 0.8333, 0.3672], ["C", 0.5, 0.3333, 0.3672], ["C", 0.6667, 0.6667, 0.3672], ["C", 0.8333, 0.0, 0.3672], ["C", 0.6667, 0.1667, 0.3672], ["C", 0.8333, 0.5, 0.3672], ["C", 0.0, 0.8333, 0.3672], ["C", 0.0, 0.3333, 0.3672], ["H", 0.1667, 0.6667, 0.3436], ["H", 0.3333, 0.0, 0.3436], ["H", 0.1667, 0.1667, 0.3436], ["H", 0.3333, 0.5, 0.3436], ["H", 0.5, 0.8333, 0.3436], ["H", 0.5, 0.3333, 0.3436], ["H", 0.6667, 0.6667, 0.3436], ["H", 0.8333, 0.0, 0.3436], ["H", 0.6667, 0.1667, 0.3436], ["H", 0.8333, 0.5, 0.3436], ["H", 0.0, 0.8333, 0.3436], ["H", 0.0, 0.3333, 0.3436], ["Si", 0.0007, 0.4985, 0.9982], ["Si", 0.1623, 0.8342, 0.9984], ["Si", 0.0022, 0.0042, 0.9998], ["Si", 0.1649, 0.3351, 0.0007], ["Si", 0.3336, 0.667, 0.999], ["Si", 0.3355, 0.1661, 0.9985], ["Si", 0.5035, 0.5011, 0.9977], ["Si", 0.664, 0.8326, 0.0006], ["Si", 0.4959, 0.9962, 0.9984], ["Si", 0.6707, 0.3364, 0.9982], ["Si", 0.8329, 0.6699, 0.0004], ["Si", 0.8332, 0.166, 0.9987], ["C", 0.1649, 0.6665, 0.0127], ["C", 0.3304, 0.998, 0.0132], ["C", 0.1689, 0.1685, 0.0139], ["C", 0.3341, 0.5002, 0.0132], ["C", 0.4961, 0.8322, 0.0144], ["C", 0.5003, 0.3317, 0.0129], ["C", 0.6639, 0.6655, 0.0145], ["C", 0.8318, 0.9987, 0.0138], ["C", 0.6626, 0.1641, 0.0126], ["C", 0.8341, 0.5008, 0.0136], ["C", 0.9981, 0.8345, 0.0143], ["C", 0.9968, 0.331, 0.0145], ["Si", 0.1668, 0.6671, 0.0545], ["Si", 0.3335, 0.0001, 0.0547], ["Si", 0.1679, 0.1676, 0.055], ["Si", 0.3346, 0.5008, 0.0547], ["Si", 0.4995, 0.8336, 0.0552], ["Si", 0.5006, 0.3335, 0.0545], ["Si", 0.6665, 0.6666, 0.0552], ["Si", 0.8338, 0.0004, 0.055], ["Si", 0.6662, 0.1666, 0.0544], ["Si", 0.8342, 0.5005, 0.0548], ["Si", 0.0004, 0.8341, 0.0552], ["Si", 0.9996, 0.3335, 0.0552], ["C", 0.1667, 0.5, 0.0691], ["C", 0.3333, 0.8333, 0.0691], ["C", 0.1667, 1.0, 0.0691], ["C", 0.3333, 0.3333, 0.0691], ["C", 0.5, 0.6667, 0.0691], ["C", 0.5, 0.1667, 0.0691], ["C", 0.6667, 0.5, 0.0691], ["C", 0.8333, 0.8333, 0.0691], ["C", 0.6667, 1.0, 0.0691], ["C", 0.8333, 0.3333, 0.0691], ["C", 0.0, 0.6667, 0.0691], ["C", 0.0, 0.1667, 0.0691], ["Si", 0.1667, 0.5, 0.1107], ["Si", 0.3333, 0.8333, 0.1107], ["Si", 0.1667, 1.0, 0.1107], ["Si", 0.3333, 0.3333, 0.1107], ["Si", 0.5, 0.6667, 0.1107], ["Si", 0.5, 0.1667, 0.1107], ["Si", 0.6667, 0.5, 0.1107], ["Si", 0.8333, 0.8333, 0.1107], ["Si", 0.6667, 1.0, 0.1107], ["Si", 0.8333, 0.3333, 0.1107], ["Si", 0.0, 0.6667, 0.1107], ["Si", 0.0, 0.1667, 0.1107], ["C", 0.1667, 0.6667, 0.1246], ["C", 0.3333, 0.0, 0.1246], ["C", 0.1667, 0.1667, 0.1246], ["C", 0.3333, 0.5, 0.1246], ["C", 0.5, 0.8333, 0.1246], ["C", 0.5, 0.3333, 0.1246], ["C", 0.6667, 0.6667, 0.1246], ["C", 0.8333, 0.0, 0.1246], ["C", 0.6667, 0.1667, 0.1246], ["C", 0.8333, 0.5, 0.1246], ["C", 0.0, 0.8333, 0.1246], ["C", 0.0, 0.3333, 0.1246], ["Si", 0.1667, 0.6667, 0.1661], ["Si", 0.3333, 0.0, 0.1661], ["Si", 0.1667, 0.1667, 0.1661], ["Si", 0.3333, 0.5, 0.1661], ["Si", 0.5, 0.8333, 0.1661], ["Si", 0.5, 0.3333, 0.1661], ["Si", 0.6667, 0.6667, 0.1661], ["Si", 0.8333, 0.0, 0.1661], ["Si", 0.6667, 0.1667, 0.1661], ["Si", 0.8333, 0.5, 0.1661], ["Si", 0.0, 0.8333, 0.1661], ["Si", 0.0, 0.3333, 0.1661], ["C", 1.0, 0.5, 0.1798], ["C", 0.1667, 0.8333, 0.1798], ["C", 0.0, 0.0, 0.1798], ["C", 0.1667, 0.3333, 0.1798], ["C", 0.3333, 0.6667, 0.1798], ["C", 0.3333, 0.1667, 0.1798], ["C", 0.5, 0.5, 0.1798], ["C", 0.6667, 0.8333, 0.1798], ["C", 0.5, 1.0, 0.1798], ["C", 0.6667, 0.3333, 0.1798], ["C", 0.8333, 0.6667, 0.1798], ["C", 0.8333, 0.1667, 0.1798], ["Si", 1.0, 0.5, 0.2214], ["Si", 0.1667, 0.8333, 0.2214], ["Si", 0.0, 0.0, 0.2214], ["Si", 0.1667, 0.3333, 0.2214], ["Si", 0.3333, 0.6667, 0.2214], ["Si", 0.3333, 0.1667, 0.2214], ["Si", 0.5, 0.5, 0.2214], ["Si", 0.6667, 0.8333, 0.2214], ["Si", 0.5, 1.0, 0.2214], ["Si", 0.6667, 0.3333, 0.2214], ["Si", 0.8333, 0.6667, 0.2214], ["Si", 0.8333, 0.1667, 0.2214], ["C", 0.1667, 0.6667, 0.2353], ["C", 0.3333, 0.0, 0.2353], ["C", 0.1667, 0.1667, 0.2353], ["C", 0.3333, 0.5, 0.2353], ["C", 0.5, 0.8333, 0.2353], ["C", 0.5, 0.3333, 0.2353], ["C", 0.6667, 0.6667, 0.2353], ["C", 0.8333, 0.0, 0.2353], ["C", 0.6667, 0.1667, 0.2353], ["C", 0.8333, 0.5, 0.2353], ["C", 0.0, 0.8333, 0.2353], ["C", 0.0, 0.3333, 0.2353], ["H", 0.1667, 0.6667, 0.2588], ["H", 0.3333, 0.0, 0.2588], ["H", 0.1667, 0.1667, 0.2588], ["H", 0.3333, 0.5, 0.2588], ["H", 0.5, 0.8333, 0.2588], ["H", 0.5, 0.3333, 0.2588], ["H", 0.6667, 0.6667, 0.2588], ["H", 0.8333, 0.0, 0.2588], ["H", 0.6667, 0.1667, 0.2588], ["H", 0.8333, 0.5, 0.2588], ["H", 0.0, 0.8333, 0.2588], ["H", 0.0, 0.3333, 0.2588], ["O", 0.2489, 0.282, 0.7936], ["Sc", 0.8202, 0.1851, 0.7207], ["Sc", 0.5916, 0.8504, 0.7111], ["Sc", 0.9693, 0.58, 0.8936], ["Sc", 0.3546, 0.4947, 0.6634], ["O", 0.4995, 0.9989, 0.6375], ["O", 0.0134, 0.0117, 0.8258], ["O", 0.7248, 0.1187, 0.9024], ["O", 0.8207, 0.5031, 0.8561], ["O", 0.1364, 0.7043, 0.7976], ["O", 0.1605, 0.3537, 0.6392], ["Sc", 0.707, 0.6823, 0.6667], ["O", 0.1409, 0.9271, 0.7829], ["O", 0.9322, 0.0845, 0.8709], ["Sc", 0.5796, 0.0613, 0.8649], ["Ge", 0.276, 0.6898, 0.7792], ["Ge", 0.7866, 0.996, 0.8951], ["O", 0.4859, 0.1572, 0.6874], ["O", 0.1149, 0.657, 0.8582], ["Sc", 0.075, 0.0795, 0.7851], ["O", 0.6185, 0.7024, 0.7448], ["O", 0.1502, 0.0242, 0.9123], ["O", 0.0055, 0.4843, 0.963], ["O", 0.331, 0.1549, 0.9623], ["O", 0.6843, 0.083, 0.8253], ["Ge", 0.3199, 0.1434, 0.6762], ["O", 0.9918, 0.5156, 0.638], ["O", 0.3363, 0.6667, 0.9626], ["O", 0.3951, 0.8609, 0.8439], ["O", 0.6581, 0.5146, 0.6945], ["O", 0.4976, 0.1531, 0.791], ["Sc", 0.3154, 0.9678, 0.8079], ["O", 0.862, 0.5637, 0.7933], ["Sc", 0.819, 0.9981, 0.8303], ["O", 0.6682, 0.4622, 0.7445], ["O", 0.6944, 0.8522, 0.6395], ["O", 0.1774, 0.9861, 0.6897], ["O", 0.3437, 0.5986, 0.8004], ["O", 0.1545, 0.8226, 0.6383], ["O", 0.5603, 0.2347, 0.8559], ["Ge", 0.5118, 0.8252, 0.9408], ["O", 0.687, 0.3498, 0.9627], ["Sc", 0.0087, 0.3743, 0.6689], ["Ge", 0.6721, 0.7082, 0.7823], ["Ge", 0.9404, 0.285, 0.7797], ["O", 0.0152, 0.3034, 0.7446], ["O", 0.5176, 0.6363, 0.6931], ["O", 0.8293, 0.1649, 0.9637], ["O", 0.9113, 0.7141, 0.6851], ["Sc", 0.1841, 0.4917, 0.9341], ["O", 0.6437, 0.8273, 0.9658], ["O", 0.2139, 0.952, 0.849], ["Sc", 0.9613, 0.8412, 0.934], ["Sc", 0.653, 0.3715, 0.7823], ["O", 0.8619, 0.8073, 0.7809], ["O", 0.8552, 0.6617, 0.9108], ["O", 0.7724, 0.2715, 0.7681], ["Ge", 0.2297, 0.6424, 0.7089], ["O", 0.3324, 0.1577, 0.638], ["O", 0.4075, 0.8721, 0.7809], ["O", 0.1604, 0.7723, 0.9073], ["O", 0.6398, 0.8038, 0.8096], ["Ge", 0.0111, 0.6827, 0.6574], ["Sc", 0.0068, 0.9052, 0.7137], ["Ge", 0.2531, 0.8374, 0.8714], ["Sc", 0.9818, 0.5418, 0.8262], ["O", 0.1592, 0.3351, 0.9651], ["O", 0.8905, 0.1054, 0.7888], ["O", 0.2654, 0.3704, 0.9151], ["O", 0.8459, 0.1713, 0.6379], ["O", 0.0769, 0.6174, 0.6885], ["O", 0.0217, 0.3977, 0.8087], ["O", 0.9822, 0.0089, 0.6401], ["Sc", 0.4773, 0.7218, 0.8469], ["O", 0.3374, 0.6487, 0.6397], ["O", 0.6546, 0.8902, 0.8669], ["O", 0.8226, 0.899, 0.9194], ["O", 0.5626, 0.5158, 0.7912], ["O", 0.4724, 0.9709, 0.9623], ["O", 0.8283, 0.6765, 0.9651], ["Sc", 0.6182, 0.0521, 0.783], ["O", 0.0799, 0.0815, 0.7388], ["O", 0.3802, 0.4193, 0.7391], ["O", 0.6712, 0.3019, 0.6398], ["O", 0.1997, 0.4707, 0.6955], ["Ge", 0.9907, 0.7413, 0.7775], ["O", 0.1486, 0.8399, 0.9631], ["Sc", 0.6798, 0.5156, 0.936], ["O", 0.3696, 0.6037, 0.883], ["Ge", 0.3776, 0.449, 0.8054], ["O", 0.8448, 0.6601, 0.6358], ["O", 0.9645, 0.1799, 0.6884], ["O", 0.009, 0.4253, 0.9098], ["Ge", 0.5994, 0.1398, 0.6622], ["O", 0.8447, 0.3565, 0.6976], ["Ge", 0.8476, 0.028, 0.6622], ["Sc", 0.1836, 0.2869, 0.7227], ["O", 0.266, 0.2685, 0.8626], ["O", 0.6831, 0.0549, 0.6826], ["O", 0.5252, 0.5212, 0.6383], ["Ge", 0.5509, 0.5258, 0.7242], ["O", 0.3059, 0.2937, 0.6862], ["O", 0.4048, 0.9765, 0.8942], ["O", 0.6719, 0.0043, 0.7417], ["O", 0.4486, 0.5116, 0.8407], ["Ge", 0.6532, 0.3943, 0.8743], ["Sc", 0.8385, 0.5315, 0.7141], ["Sc", 0.1862, 0.1882, 0.9397], ["O", 0.3877, 0.8013, 0.7064], ["Ge", 0.3665, 0.4348, 0.8803], ["O", 0.546, 0.4606, 0.892], ["Sc", 0.8244, 0.2973, 0.9339], ["Sc", 0.2993, 0.9641, 0.932], ["O", 0.8043, 0.8899, 0.6912], ["Sc", 0.1196, 0.0707, 0.8646], ["O", 0.0169, 0.0164, 0.9646], ["O", 0.1914, 0.6042, 0.7467], ["O", 0.5174, 0.4991, 0.9627], ["O", 0.982, 0.7215, 0.739], ["O", 0.7306, 0.385, 0.9082]]}, "definitions": "The barrier for holes is the channel's valence edge less the insulator's, and that for electrons is the insulator's conduction edge less the channel's. By our own rule, the glass's valence edge passes over one filled level for every 20 anions, which in oxides usually puts it 0.2 to 0.7 eV under the highest, and with nitrogen can put it further. Its conduction edge passes over up to as many empty levels that are spread over fewer than ten atoms.", "run_times": ["r²SCAN and HSE06 on the channel's crystal (8 atoms): 8 s on 16 vCPUs (Intel Xeon).", "melt, quench and vibrations of the glass with PET-MAD, 6 runs (108 atoms): 960 to 2,098 s each on 4 vCPUs (AMD EPYC, Intel Xeon).", "r²SCAN relaxation of the glass in the DFT code, 6 runs (108 atoms): 182 to 1,294 s each on 16 vCPUs (Intel Xeon).", "levels of the glass in the DFT code, once with HSE06 and twice with dielectric-dependent PBE0, 6 runs (108 atoms): 480 to 925 s each on 16 vCPUs (Intel Xeon).", "melt and quench of the insulator on the channel with PET-MAD, 10 runs (288 atoms): 1,098 to 3,209 s each on 16 vCPUs (AMD EPYC).", "r²SCAN relaxation of the stack in the DFT code, 10 runs (384 atoms): 217 to 687 s each on 16 vCPUs (Intel Xeon)."]}